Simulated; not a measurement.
{"formula": "Ba4PdTeI2", "space_group": "P2/m", "property": "band gap", "method": {"name": "HSE06, without phonons or spin–orbit coupling", "program": "dft", "known_error": "In our tests HSE06 left no gap in two magnets that are measured to have one of about 1 eV or more."}, "notes": ["The calculation keeps the crystal's symmetry, so it could miss a gap that needs orbitals or charges to order, or atoms to pair."], "caution": "The crystal's structure or ground state is in some doubt; see the notes after the results.", "structure": {"cell": {"a": 8.557, "b": 4.707, "c": 8.711, "beta": 107.54}, "sites": [["Ba", "2m", 0.2413, 0, 0.7773], ["Ba", "2n", 0.215, 0.5, 0.2079], ["Pd", "1a", 0, 0, 0], ["Te", "1e", 0.5, 0.5, 0], ["I", "1f", 0, 0.5, 0.5], ["I", "1g", 0.5, 0, 0.5]], "relaxed_in": "r²SCAN+rVV10", "starting_structure": "a calculated one from the Alexandria database"}, "values": {"band_gap_eV": 0.0, "sizes_of_the_largest_moments_within_atomic_spheres_μB": {"Ba": 0.1}}, "ground_state": {"method": "r²SCAN+rVV10", "program": "dft", "energy_above_hull_meV_per_atom": 38, "band_gap_eV": 0.0, "band_gap_with_spin_orbit_eV": 0.0, "magnetic_order": "ferromagnetic", "kind_of_order_is_decided_in_this_method": false}, "notes_on_the_results": {"notes": ["It isn't counted as a half-metal in HSE06: the minority spin has a gap of 1.39 eV, but the Fermi level lies at or beyond its upper edge.", "The remaining notes are on the crystal's structure and ground state.", "The magnetic order is undecided, since a rougher run with opposed spins, which are slight within the atomic spheres, ended near or below parallel spins and wasn't followed up. DFT often gives a metal weak moments that the real one lacks, so this one's may not be real."]}, "run_times": {"this_property": ["HSE06 single point with band energies (8 atoms, 50 k-points, bands at 13 k-points, spin-polarised): 77 s on 16 vCPUs (Intel Xeon).", "PBEsol+U single point (8 atoms, 12 k-points, spin-polarised): 10 s on 4 vCPUs (Intel Xeon).", "HSE06 single point (8 atoms, 50 k-points, spin-polarised): 88 s on 16 vCPUs (Intel Xeon).", "Together these used 45 vCPU-minutes."]}}